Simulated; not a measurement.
{"formula": "Ce2N2S", "space_group": "P-3m1", "property": "orbital make-up of the electronic states", "method": {"name": "r²SCAN, with Löwdin's projections of the states", "program": "our DFT code", "known_error": "In our tests on 61 crystals, our DFT code and VASP agreed within 0.05 eV on a centre and 1 point on a share nine times in ten, but another choice of orbitals often changes a share by 10 to 60% of itself, and typically moves a centre by 0.1 eV, or by 0.3 for an early metal's d and 0.7 for a metal's p."}, "notes": ["Our DFT code projects the states on free atoms' orbitals, made orthogonal by Löwdin's method, and our own script averages over energy, so counts and shares are approximate.", "A shell's centre is the mean energy of the middle 80% of its filled states, over all its element's atoms, and its marks are the means around their 10% and 90% points. Its count includes its share of the bonds, so a formally empty shell has one too.", "What a shell has below the lowest energy that is counted, as in the 2s bands of N, O and F, is left out, so its count can be short.", "Energies are from the valence-band top, and states are counted down to −12 eV. A shell may have gaps between its marks, so its centre is a mean and needn't be a level. Weight in a distant band can pull a mark far out, and the centre too.", "The shares of the highest filled and the lowest empty state are means over any states that are degenerate with them. Those within 0.3 eV can differ, since a flatter band nearby can outweigh that state.", "The rest of the states lies in shells that aren't named, such as most elements' outer s, or in no orbital, as between the atoms. Most metals' empty p shells aren't projected on, so their neighbours' counts and shares take in part of that weight.", "The d shell of Ce is wide enough to take in part of the neighbours' states, so its weight in the filled states can be too high.", "These states are calculated without spin–orbit coupling, which would split Ce 4f."], "structure": {"cell": {"a": 3.901, "c": 6.748}, "sites": [["Ce", "2d", "1/3", "2/3", 0.2884], ["N", "2d", "1/3", "2/3", 0.6283], ["S", "1a", 0, 0, 0]], "relaxed_in": "r²SCAN", "starting_structure": "a calculated one, made by putting other elements into a structure from the Materials Project or the Crystallography Open Database and relaxing it with the learned potential PET-OMat"}, "values": {"filled_shells": {"Ce 5d": {"electrons_per_atom": 1.9, "centre_eV": -2.77, "lower_mark_eV": -8.9, "upper_mark_eV": -1.3}, "Ce 4f": {"electrons_per_atom": 0.9, "centre_eV": -1.11, "lower_mark_eV": -2.3, "upper_mark_eV": -0.4}, "N 2p": {"electrons_per_atom": 3.7, "centre_eV": -1.68, "lower_mark_eV": -2.9, "upper_mark_eV": -0.5}, "S 3p": {"electrons_per_atom": 4.6, "centre_eV": -2.13, "lower_mark_eV": -3.3, "upper_mark_eV": -0.9}}, "shares_within_0.3_eV_of_the_valence_band_top_percent": {"N 2p": 60, "Ce 4f": 31, "Ce 5d": 3, "S 3p": 2, "the rest": 5}, "shares_within_0.3_eV_of_the_conduction_band_bottom_percent": {"Ce 4f": 95, "Ce 5d": 4, "the rest": 1}, "shares_of_the_highest_filled_state_percent": {"N 2p": 61, "Ce 4f": 32, "Ce 5d": 2, "the rest": 4}, "shares_of_the_lowest_empty_state_percent": {"Ce 4f": 85, "Ce 5d": 8, "the rest": 6}}, "ground_state": {"method": "r²SCAN", "program": "our DFT code", "energy_above_hull_meV_per_atom": 0, "magnetic_order": "none"}, "notes_on_the_results": {"notes": ["The remaining notes are on the crystal's structure and ground state.", "At its size, the gap in r²SCAN is typically 20 to 40% too narrow, by our tests, and can be under half the real one."]}, "run_times": {"this_property": ["Our DFT code, r²SCAN single point with density of states (5 atoms, 256 k-points, 2,304-point k-mesh for the density of states): 13 s on 4 vCPUs (AMD EPYC)."]}}